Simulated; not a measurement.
{"subject": "A step of wet etching: the Si–H bond of Si(OSiH₃)(SiH₃)₂–H, attacked in water by peracetic acid, as an oxidant, with 3 further water molecules", "context": "The cluster is a free molecule that stands for one site of silicon's native oxide, with no lattice to hold it. The etchant is met in mixtures of HF, H₂O₂ and acetic acid. Clusters and etchants are crossed systematically, so this needn't be a workable etch, and one step's rate isn't a film's etch rate.", "cluster_smiles": "[SiH3]O[Si:1]([SiH3])([SiH3])[H:2]", "etchant_smiles": "[OH:3][O:4]C(C)=O", "numbered_atoms": "1 is the centre, 2 leaves it, and 3 or an atom like it attacks, and parts from 4. Protons on N, O, S and halogens are free to move, so the names are of the starting forms.", "total_charge": 0, "method": {"search": "A learned potential (OrbMol-v2), with a correction for the solvent that we fitted to DFT, searched at random for the complexes, intermediates and saddles, with protons passing directly or by way of the other molecules. It kept only paths on which the named etchant breaks the named bond, though a water may bind the centre too, and which leave the cluster's other bonds whole. So an attack by another of the molecules, on another bond or on a capping group may be faster. Most of that search ran on a quicker network that we taught to copy the potential, which then refined the lowest. A further search sought only a 1,2-shift, in which the oxidant's O binds one end of the bond, and the other end moves on to it as the oxidant splits. All structures are closed shells, so no path by way of radicals, or of the solid's own electrons and holes, was searched.", "structures_and_vibrations": "B3LYP-D4 in PySCF, in a C-PCM continuum of water with SMD's radii (but at least 2 Å for metals), then converged the lowest candidates, followed each saddle downhill to both its ends by relaxations in short steps, and gave the vibrations, by differences of its forces. Its basis is def2-SVP on H to F, and def2-TZVP on heavier atoms without the main groups' f functions, with diffuse functions on N, chalcogens and halogens. Every structure, vibration and energy here is from DFT or beyond. ", "energies": "Final energies are single points by PySCF, in the def2-TZVPD basis with density fitting, in SMD's continuum of water at 25 °C, with SMD18's radii for Br and I and at least 2 Å for each metal. Elements past Kr have def2's scalar-relativistic core potentials, and there is no other relativity, no spin–orbit coupling and no counterpoise correction. The second continuum is C-PCM, with 1.2 times the van der Waals radii (1.32 Å for H, and at least 2.4 Å for metals) and no surface tensions. The values in a vacuum are on the same structures. There most ions with two or more negative charges don't bind their last electrons, which only the basis holds in. CCSD(T) is a composite estimate of its basis limit in a vacuum, with ωB97M-V's solvation energy added: Hartree–Fock in quadruple zeta, MP2's correlation extrapolated from triple and quadruple zeta (both by PySCF), and Psi4's DLPNO-CCSD(T) less its local MP2 in triple zeta, with its normal cut-offs, but for a tight one on pairs and looser ones on triples. The bases are jun-cc-pV(n+d)Z for H, B to F and Al to Cl, cc-pwCVnZ for the d block, and aug-cc-pwCVnZ less its highest diffuse shell for the heavier p block, with core potentials from Cu on. The d block's outer cores and the heavier p block's d shells are correlated, and other cores are frozen. On 14 small reactions of ours, the local approximation was 0.014 eV (0.6% of their mean size) from canonical CCSD(T) on average, and at most 0.04 eV (3%), and bound every complex a little too weakly.", "charges_and_bond_orders": "Charges, Wiberg's bond orders (both in intrinsic atomic orbitals) and frontier levels are ωB97M-V's in SMD. Atoms are numbered by their lines in that point's own structure, and angles are in degrees.", "free_energies": "A free energy adds to each method's energy the zero-point and thermal terms of a rigid rotor and harmonic oscillator, with Grimme's free-rotor entropy for soft modes, at 1 mol/L. Each state is the lowest arrangement that was found for it, with no symmetry number or entropy of conformers, so values are for one bond. Changes of conformer and of hydrogen bonds, the moves of protons away from an intermediate's centre or within the reactants' and products' complexes, and a metal's uptake of water are all taken to be fast.", "barriers_and_rates": "The barrier is the largest rise in free energy along the path, from the separate reactants, their complex, or any intermediate that is reached before that rise's top. B3LYP-D4, with estimated thermal terms, judges which minima off the path are so reached. But where such a minimum seemed deep enough to raise the barrier, and its way in lay within about 30 kJ/mol of that top, ωB97M-V at 25 °C settles it for all methods. Every method's barrier is along the path that is lowest by ωB97M-V, which needn't be its own lowest. Rates are Eyring's, with no tunnelling or recrossing. The continuum is that of pure water at 25 °C at every temperature, which is a rough stand-in for a hot or concentrated bath, and its own entropy is counted in the energy. Bringing molecules together costs a gas's entropy here, so a barrier from the separate reactants probably grows too fast with temperature, by roughly 15 kJ/mol in 100 K, and these rates give no reliable activation energy."}, "known_errors": "These calculations missed their check against measurements, in every method. On 31 measured rates of molecules in water, ωB97M-V's barriers are 13 kJ/mol (17%) off on average, which is over a hundredfold in rate. It orders 49 of 53 clearly different pairs of molecules' rates rightly, but its differences are about as far off as the measured ones are large. Against 19 etch rates of Si, Ge and their compounds, each taken as one site's barrier, it's 27 kJ/mol (30%) off, and orders only 16 of 21 clear pairs rightly, so it doesn't predict selectivities. Its 22 activation energies are 30 kJ/mol (51%) too low on average. No molecule tested an oxidation, fluoride's attack on Si, or any bond of Si or Ge but Si–O, and nothing tested HfO₂, ZrO₂, a low-k film or any III–V compound but AlN. For Si–Si and Si–H bonds, ωB97M-V's barriers are 4 kJ/mol (5%) off on average against five etch rates of silicon, in baths with no oxidant. In our oxidations by peroxides, ωB97M-V is on average 14 kJ/mol (about 12% of the barrier) above CCSD(T) at 100 highest saddles whose O–O is over 1.7 Å, by up to 49, but on average level with it at 292 shorter ones. So a barrier with a long O–O is probably too high, and its choice between two mechanisms with unlike O–O lengths is unreliable. The products' complex is the lowest oxidised form that was found, which may lie further steps beyond the last saddle. In our own tests, three new searches in place of the one, with an earlier and less thorough way of following them up, moved 102 barriers by 4 kJ/mol (6%) on average, 13 of them by over 10, and by at most 26. Converging and vibrating the structures again in a triple-zeta basis on every atom moved 21 smaller cases' barriers by 1.2 kJ/mol (1.4%) on average, and by at most 4. The forces leave out the grid's response. Adding it, on a finer grid, moved 34 structures' free energies by 0.3 kJ/mol on average (0.4% of a typical barrier), and by at most 3.", "separate_reactants": {"about": "The zero of every level is the cluster alone at 1 mol/L, and the etchant together with its waters at 1 mol/L, each in the continuum.", "cluster": {"centre": "Si3", "centre's_charge": 0.69, "centre's_neighbours": [{"atoms": "Si3–H9", "group": "H, which leaves", "length_ang": 1.487, "bond_order": 0.92, "charge": -0.14}, {"atoms": "Si3–O2", "group": "O(Si)", "length_ang": 1.66, "bond_order": 0.72, "charge": -1.01, "hydrogen_bonds_accepted": 0, "angle_from_the_leaving_atom": 107}, {"atoms": "Si3–Si4", "group": "SiH₃", "length_ang": 2.354, "bond_order": 0.96, "charge": 0.35, "angle_from_the_leaving_atom": 109}, {"atoms": "Si3–Si5", "group": "SiH₃", "length_ang": 2.353, "bond_order": 0.96, "charge": 0.36, "angle_from_the_leaving_atom": 110}], "highest_filled_eV": -9.36, "lowest_empty_eV": 0.817}, "etchant_with_its_waters": {"molecules": "C₂H₄O₃ + 3 H₂O", "highest_filled_eV": -11.032}}, "mechanism": "oxidation in several steps", "lowest_path_found": [{"point": "the reactants' complex", "molecules": "Si₄H₁₀O + C₂H₄O₃ + 3 H₂O", "free_energy_at_25_C_kJ_per_mol": {"ωB97M-V": 25.0, "PBE0-D3(BJ)": 25.3, "r²SCAN-D4": 26.4, "LC-ωPBE-D3(BJ)": 24.2, "ωB97M-V in C-PCM": 34.2}, "energy_without_thermal_terms_by_ωB97M-V_kJ_per_mol": -35.5, "centre": "Si3", "centre's_charge": 0.64, "centre's_neighbours": [{"atoms": "Si3–H6", "group": "H, which leaves", "length_ang": 1.49, "bond_order": 0.91, "charge": -0.14}, {"atoms": "Si3–O2", "group": "O(Si)", "length_ang": 1.677, "bond_order": 0.7, "charge": -0.99, "hydrogen_bonds_accepted": 1, "angle_from_the_leaving_atom": 108}, {"atoms": "Si3–Si4", "group": "SiH₃", "length_ang": 2.351, "bond_order": 0.98, "charge": 0.38, "angle_from_the_leaving_atom": 109}, {"atoms": "Si3–Si5", "group": "SiH₃", "length_ang": 2.355, "bond_order": 0.97, "charge": 0.36, "angle_from_the_leaving_atom": 108}]}, {"point": "saddle 1", "what": "Between the two ends of its descents, Si3–O7 forms, H24 moves from O13 to O14 and H30 moves from O7 to O13.", "unstable_mode_per_cm": "255i", "that_mode_mostly_changes": ["O13–H24", "O14–H24"], "free_energy_at_25_C_kJ_per_mol": {"ωB97M-V": 64.9, "PBE0-D3(BJ)": 63.7, "r²SCAN-D4": 54.7, "LC-ωPBE-D3(BJ)": 65.8, "ωB97M-V in C-PCM": 75.5}, "energy_without_thermal_terms_by_ωB97M-V_kJ_per_mol": 10.6, "centre": "Si3", "centre's_charge": 0.7, "centre's_neighbours": [{"atoms": "Si3–H6", "group": "H, which leaves", "length_ang": 1.486, "bond_order": 0.89, "charge": -0.16}, {"atoms": "Si3–O2", "group": "O(Si)", "length_ang": 1.749, "bond_order": 0.56, "charge": -1.05, "hydrogen_bonds_accepted": 0, "angle_from_the_leaving_atom": 95}, {"atoms": "Si3–Si4", "group": "SiH₃", "length_ang": 2.359, "bond_order": 0.95, "charge": 0.34, "angle_from_the_leaving_atom": 118}, {"atoms": "Si3–Si5", "group": "SiH₃", "length_ang": 2.351, "bond_order": 0.95, "charge": 0.34, "angle_from_the_leaving_atom": 118}, {"atoms": "Si3–O7", "group": "O(O)", "length_ang": 2.115, "bond_order": 0.29, "charge": -0.51, "hydrogen_bonds_accepted": 1, "angle_from_the_leaving_atom": 75}], "other_changing_bonds": [{"atoms": "O7–H30", "length_ang": 1.538, "bond_order": 0.18}, {"atoms": "O13–H24", "length_ang": 1.296, "bond_order": 0.34}, {"atoms": "O13–H30", "length_ang": 1.025, "bond_order": 0.66}, {"atoms": "O14–H24", "length_ang": 1.136, "bond_order": 0.49}]}, {"point": "intermediate 1", "what": "an adduct", "molecules": "Si₄C₂H₁₃O₄⁻ + H₃O⁺ + 2 H₂O", "free_energy_at_25_C_kJ_per_mol": {"ωB97M-V": 53.0, "PBE0-D3(BJ)": 54.0, "r²SCAN-D4": 48.4, "LC-ωPBE-D3(BJ)": 56.4, "ωB97M-V in C-PCM": 66.5}, "energy_without_thermal_terms_by_ωB97M-V_kJ_per_mol": 3.3, "centre": "Si3", "centre's_charge": 0.69, "centre's_neighbours": [{"atoms": "Si3–H6", "group": "H, which leaves", "length_ang": 1.491, "bond_order": 0.89, "charge": -0.17}, {"atoms": "Si3–O2", "group": "O(Si)", "length_ang": 1.754, "bond_order": 0.55, "charge": -1.04, "hydrogen_bonds_accepted": 0, "angle_from_the_leaving_atom": 98}, {"atoms": "Si3–Si4", "group": "SiH₃", "length_ang": 2.348, "bond_order": 0.96, "charge": 0.36, "angle_from_the_leaving_atom": 119}, {"atoms": "Si3–Si5", "group": "SiH₃", "length_ang": 2.35, "bond_order": 0.96, "charge": 0.35, "angle_from_the_leaving_atom": 119}, {"atoms": "Si3–O7", "group": "O(O)", "length_ang": 2.102, "bond_order": 0.29, "charge": -0.48, "hydrogen_bonds_accepted": 1, "angle_from_the_leaving_atom": 76}]}, {"point": "saddle 2", "what": "Between the two ends of its descents, H6–O7 forms, Si3–H6 breaks, O7–O8 breaks and H30 moves from O13 to O11.", "unstable_mode_per_cm": "463i", "that_mode_mostly_changes": ["H6–O7", "O7–O8"], "free_energy_at_25_C_kJ_per_mol": {"ωB97M-V": 106.0, "PBE0-D3(BJ)": 92.2, "r²SCAN-D4": 66.6, "LC-ωPBE-D3(BJ)": 117.9, "ωB97M-V in C-PCM": 118.5}, "energy_without_thermal_terms_by_ωB97M-V_kJ_per_mol": 45.9, "centre": "Si3", "centre's_charge": 0.81, "centre's_neighbours": [{"atoms": "Si3–H6", "group": "H, which leaves", "length_ang": 1.59, "bond_order": 0.61, "charge": -0.2}, {"atoms": "Si3–O2", "group": "O(Si)", "length_ang": 1.748, "bond_order": 0.53, "charge": -1.01, "hydrogen_bonds_accepted": 1, "angle_from_the_leaving_atom": 162}, {"atoms": "Si3–Si4", "group": "SiH₃", "length_ang": 2.364, "bond_order": 0.91, "charge": 0.29, "angle_from_the_leaving_atom": 87}, {"atoms": "Si3–Si5", "group": "SiH₃", "length_ang": 2.351, "bond_order": 0.93, "charge": 0.32, "angle_from_the_leaving_atom": 92}, {"atoms": "Si3–O7", "group": "O(O)", "length_ang": 1.752, "bond_order": 0.59, "charge": -0.52, "hydrogen_bonds_accepted": 0, "angle_from_the_leaving_atom": 67}], "other_changing_bonds": [{"atoms": "H6–O7", "length_ang": 1.852, "bond_order": 0.13}, {"atoms": "O7–O8", "length_ang": 1.592, "bond_order": 0.78}]}, {"point": "the products' complex", "molecules": "Si₄H₁₀O₂ + C₂H₄O₂ + 3 H₂O", "free_energy_at_25_C_kJ_per_mol": {"ωB97M-V": -418.0, "PBE0-D3(BJ)": -412.3, "r²SCAN-D4": -409.9, "LC-ωPBE-D3(BJ)": -420.9, "ωB97M-V in C-PCM": -409.5}, "energy_without_thermal_terms_by_ωB97M-V_kJ_per_mol": -488.4, "centre": "Si3", "centre's_charge": 1.05, "centre's_neighbours": [{"atoms": "Si3–H6", "group": "H(O), which leaves", "length_ang": 2.959, "bond_order": 0, "charge": 0.39}, {"atoms": "Si3–O2", "group": "O(Si)", "length_ang": 1.649, "bond_order": 0.72, "charge": -1.0, "hydrogen_bonds_accepted": 0}, {"atoms": "Si3–Si4", "group": "SiH₃", "length_ang": 2.362, "bond_order": 0.93, "charge": 0.34}, {"atoms": "Si3–Si5", "group": "SiH₃", "length_ang": 2.354, "bond_order": 0.93, "charge": 0.33}, {"atoms": "Si3–O7", "group": "OH", "length_ang": 1.656, "bond_order": 0.77, "charge": -0.89, "hydrogen_bonds_accepted": 0}]}], "barrier": {"at_25_C_kJ_per_mol": {"ωB97M-V": 106.0, "PBE0-D3(BJ)": 92.2, "r²SCAN-D4": 66.6, "LC-ωPBE-D3(BJ)": 117.9, "ωB97M-V in C-PCM": 118.5}, "range_over_the_methods_kJ_per_mol": 51.9, "that_range_as_percent_of_ωB97M-V's_barrier": 49, "by_ωB97M-V_it_runs": "from the separate reactants to saddle 2", "its_parts_by_ωB97M-V_kJ_per_mol": {"energy_in_a_vacuum": 93.8, "the_continuum": -47.9, "zero_point_energy": 1.7, "thermal_enthalpy": -2.0, "minus_T_times_entropy": 60.4}, "the_same_rise_by_the_structures'_B3LYP-D4_kJ_per_mol": 99.3}, "rates": [{"celsius": 25, "barrier_by_ωB97M-V_kJ_per_mol": 106.0, "log10_of_the_rate_per_second_with_1_mol_per_L_of_etchant": {"ωB97M-V": -5.8, "PBE0-D3(BJ)": -3.4, "r²SCAN-D4": 1.1, "LC-ωPBE-D3(BJ)": -7.9, "ωB97M-V in C-PCM": -8.0}, "log10_of_the_dilute_rate_constant_from_the_separate_reactants_by_ωB97M-V_L_per_mol_s": -5.8}, {"celsius": 80, "barrier_by_ωB97M-V_kJ_per_mol": 117.0, "log10_of_the_rate_per_second_with_1_mol_per_L_of_etchant": {"ωB97M-V": -4.4, "PBE0-D3(BJ)": -2.4, "r²SCAN-D4": 1.4, "LC-ωPBE-D3(BJ)": -6.2, "ωB97M-V in C-PCM": -6.3}}], "another_path": {"mechanism": "oxidation in one step", "points": ["the reactants' complex", {"point": "saddle 3", "what": "Between the two ends of its descents, Si3–O7 forms, H6–O7 forms, Si3–H6 breaks, O7–O8 breaks, H24 moves from O7 to O14, H28 moves from O12 to O13, H31 moves from O13 to O11 and H32 moves from O14 to O12.", "unstable_mode_per_cm": "780i", "that_mode_mostly_changes": ["H6–O7", "Si3–H6"], "free_energy_at_25_C_kJ_per_mol": {"ωB97M-V": 139.3, "PBE0-D3(BJ)": 110.1, "r²SCAN-D4": 73.0, "LC-ωPBE-D3(BJ)": 160.3, "ωB97M-V in C-PCM": 145.6}, "energy_without_thermal_terms_by_ωB97M-V_kJ_per_mol": 89.8, "centre": "Si3", "centre's_charge": 0.7, "centre's_neighbours": [{"atoms": "Si3–H6", "group": "H, which leaves", "length_ang": 1.586, "bond_order": 0.61, "charge": -0.03}, {"atoms": "Si3–O2", "group": "O(Si)", "length_ang": 1.654, "bond_order": 0.74, "charge": -0.98, "hydrogen_bonds_accepted": 1, "angle_from_the_leaving_atom": 106}, {"atoms": "Si3–Si4", "group": "SiH₃", "length_ang": 2.355, "bond_order": 0.95, "charge": 0.38, "angle_from_the_leaving_atom": 105}, {"atoms": "Si3–Si5", "group": "SiH₃", "length_ang": 2.351, "bond_order": 0.95, "charge": 0.41, "angle_from_the_leaving_atom": 103}, {"atoms": "Si3–O7", "group": "OH(O)", "length_ang": 2.889, "bond_order": 0.1, "charge": -0.44, "hydrogen_bonds_accepted": 0, "angle_from_the_leaving_atom": 13}], "other_changing_bonds": [{"atoms": "H6–O7", "length_ang": 1.385, "bond_order": 0.28}, {"atoms": "O7–O8", "length_ang": 1.757, "bond_order": 0.6}]}, "the products' complex"], "barrier_at_25_C_kJ_per_mol": {"ωB97M-V": 139.3, "PBE0-D3(BJ)": 110.1, "r²SCAN-D4": 73.0, "LC-ωPBE-D3(BJ)": 160.3, "ωB97M-V in C-PCM": 145.6}}, "net_reaction": {"about": "That bond's reaction with the neutral reagent, between separate molecules in the continuum with no explicit water, each at 1 mol/L but for water, which is pure. The path's own products may differ from these, as by taking up water. Against eight measured equilibria, ωB97M-V's net reactions are 28 kJ/mol (109%) too favourable for the four in which HF replaces a borate's OH, and 6 (47%) off on average for the rest.", "smiles": "CC(=O)OO + [SiH3]O[SiH]([SiH3])[SiH3] >> CC(=O)O + O[Si]([SiH3])([SiH3])O[SiH3]", "free_energy_at_25_C_kJ_per_mol": {"ωB97M-V": -434.4, "PBE0-D3(BJ)": -424.4, "r²SCAN-D4": -420.6, "LC-ωPBE-D3(BJ)": -435.4, "CCSD(T)": -442.4, "ωB97M-V in C-PCM": -430.1}, "energy_without_thermal_terms_by_ωB97M-V_kJ_per_mol": -443.2}, "other_saddles_or_held_points": {"about": "These are the structures' own B3LYP-D4 energies, with no thermal terms, above the reactants' complex. None is on the paths above.", "list": [{"between": ["the reactants' complex", "the products' complex"], "is_a_saddle": true, "energy_kJ_per_mol": 79.6, "changing_bonds_ang": ["Si–H 1.57", "H–O 1.78", "O–O 1.67"]}]}, "starts_in_the_search": 10050, "series": ["Si–H, with SiH₃ or OSiH₃ on the centre, in which what changes is the number of OSiH₃ groups on the centre", "Si(OSiH₃)(SiH₃)₂–H with each etchant"], "structures_ang": {"the separate cluster": ["Si -1.988 0.115 1.607", "O -0.361 0.259 1.408", "Si 0.910 0.146 0.347", "Si 0.977 -1.999 -0.621", "Si 0.717 1.803 -1.314", "H -2.421 -1.257 1.243", "H -2.692 1.095 0.742", "H -2.300 0.384 3.029", "H 2.152 0.371 1.133", "H 2.162 -2.101 -1.514", "H 1.068 -3.056 0.421", "H -0.248 -2.240 -1.430", "H 0.690 3.165 -0.717", "H -0.537 1.604 -2.089", "H 1.871 1.711 -2.247"], "the reactants' complex": ["Si -0.839 2.105 -0.550", "O -1.063 0.458 -0.630", "Si -2.371 -0.585 -0.509", "Si -1.639 -2.797 -0.193", "Si -3.818 0.095 1.220", "H -3.121 -0.513 -1.794", "O 2.418 -1.377 0.125", "O 1.352 -1.356 1.078", "C 1.161 -0.147 1.649", "C 0.116 -0.226 2.718", "O 1.776 0.852 1.335", "O 1.133 -0.736 -2.037", "O 3.750 1.663 -0.472", "O 2.697 1.291 -2.971", "H -0.966 2.551 0.856", "H -1.873 2.777 -1.375", "H 0.509 2.396 -1.077", "H -2.796 -3.680 -0.500", "H -1.224 -3.037 1.211", "H -0.518 -3.141 -1.104", "H -4.146 1.540 1.087", "H -5.076 -0.694 1.122", "H -3.211 -0.134 2.555", "H 1.932 -1.151 -0.745", "H -0.544 0.648 2.632", "H -0.464 -1.154 2.661", "H 0.629 -0.176 3.692", "H 0.346 -0.300 -1.655", "H 1.665 -0.005 -2.445", "H 3.090 1.264 0.136", "H 4.553 1.133 -0.350", "H 3.147 1.455 -2.104", "H 3.395 0.981 -3.567"], "saddle 1": ["Si 0.698 -3.370 3.115", "O -0.004 -1.984 2.619", "Si -0.095 -0.998 1.178", "Si -0.929 -2.613 -0.326", "Si 2.170 -0.387 1.035", "H -1.043 -0.007 1.748", "O -0.390 0.414 -0.370", "O 0.136 0.019 -1.646", "C 0.897 0.950 -2.223", "C 1.467 0.464 -3.521", "O 1.109 2.052 -1.738", "O 0.094 3.382 0.443", "O -2.787 1.220 -0.741", "O -2.460 3.354 0.370", "H -0.318 -4.271 3.719", "H 1.341 -4.086 1.979", "H 1.741 -3.096 4.139", "H 0.101 -3.072 -1.299", "H -2.087 -2.113 -1.118", "H -1.385 -3.830 0.406", "H 2.698 -0.338 -0.355", "H 3.036 -1.339 1.791", "H 2.392 0.961 1.632", "H -2.682 2.354 -0.122", "H 1.326 1.240 -4.287", "H 1.011 -0.481 -3.842", "H 2.550 0.316 -3.380", "H 0.482 4.256 0.278", "H -1.431 3.413 0.428", "H -1.853 0.814 -0.622", "H -3.406 0.633 -0.277", "H 0.418 2.807 -0.293", "H -2.801 3.336 1.281"], "intermediate 1": ["Si 0.215 -2.779 4.074", "O 0.265 -2.534 2.463", "Si 0.251 -1.167 1.364", "Si -1.296 -2.196 -0.072", "Si 2.547 -1.302 0.886", "H -0.240 -0.135 2.322", "O 0.180 0.586 0.207", "O 0.591 0.316 -1.141", "C 1.310 1.300 -1.700", "C 1.787 0.903 -3.065", "O 1.546 2.364 -1.154", "O -0.634 4.106 -0.686", "O -3.120 1.042 -2.159", "O -1.886 1.928 -0.038", "H 1.423 -2.231 4.751", "H -0.978 -2.129 4.684", "H 0.148 -4.238 4.341", "H -0.751 -3.497 -0.555", "H -1.711 -1.423 -1.274", "H -2.538 -2.517 0.690", "H 3.307 -1.483 2.157", "H 3.144 -0.138 0.178", "H 2.825 -2.512 0.059", "H -2.394 1.595 -0.849", "H 1.311 -0.021 -3.416", "H 2.877 0.752 -3.010", "H 1.591 1.728 -3.765", "H -0.493 4.725 0.049", "H 0.227 3.655 -0.814", "H -2.894 0.101 -2.251", "H -4.088 1.060 -2.091", "H -1.501 2.840 -0.270", "H -1.023 1.302 0.084"], "saddle 2": ["Si -0.901 1.746 -0.003", "O -0.815 0.121 -0.238", "Si -1.523 -1.314 0.464", "Si -2.940 -0.398 2.120", "Si -2.733 -2.051 -1.413", "H -1.681 -2.713 1.202", "O 0.015 -2.061 0.846", "O 1.345 -1.336 0.355", "C 1.951 -0.630 1.282", "C 1.466 -0.653 2.695", "O 2.925 0.045 0.914", "O 2.959 3.090 -1.852", "O 2.998 0.517 -1.642", "O 0.753 -0.390 -2.436", "H -0.766 2.074 1.439", "H 0.210 2.377 -0.756", "H -2.188 2.295 -0.498", "H -4.120 -1.300 2.253", "H -2.269 -0.369 3.453", "H -3.466 0.979 1.882", "H -3.192 -0.959 -2.319", "H -1.918 -2.983 -2.249", "H -3.944 -2.811 -0.987", "H 2.984 1.533 -1.741", "H 2.181 -0.119 3.331", "H 1.331 -1.687 3.039", "H 0.485 -0.158 2.753", "H 2.062 3.413 -1.662", "H 3.151 3.398 -2.753", "H 3.019 0.305 -0.646", "H 2.096 0.156 -2.003", "H 0.157 -0.236 -1.661", "H 0.366 0.116 -3.167"], "the products' complex": ["Si 2.456 -0.292 0.726", "O 0.925 -0.741 0.321", "Si -0.525 -1.351 0.813", "Si -1.560 -2.326 -1.073", "Si -0.166 -2.866 2.577", "H -0.641 1.194 2.317", "O -1.466 -0.144 1.448", "O -0.782 0.946 -2.177", "C 0.445 0.988 -2.269", "C 1.222 0.119 -3.212", "O 1.193 1.787 -1.536", "O 0.010 3.291 0.219", "O -0.237 2.039 2.625", "O -2.653 1.477 -0.273", "H 2.474 1.099 1.232", "H 2.960 -1.199 1.788", "H 3.317 -0.409 -0.472", "H -0.600 -2.452 -2.200", "H -2.738 -1.540 -1.525", "H -2.034 -3.692 -0.718", "H 0.440 -2.183 3.753", "H 0.748 -3.959 2.148", "H -1.455 -3.475 3.001", "H -1.982 1.405 -0.993", "H 1.676 -0.699 -2.628", "H 2.039 0.686 -3.680", "H 0.560 -0.312 -3.972", "H -3.460 1.086 -0.640", "H 0.664 2.340 -0.864", "H -0.040 2.864 1.115", "H 0.623 1.787 2.994", "H 0.555 4.083 0.341", "H -1.970 0.449 0.815"], "saddle 3": ["Si -0.988 3.001 -0.732", "O 0.206 1.852 -0.898", "Si 1.661 1.433 -0.232", "Si 2.264 2.784 1.600", "Si 3.242 1.120 -1.944", "H 1.476 -0.025 0.365", "O 0.710 -1.113 0.747", "O -0.167 -2.547 1.259", "C -0.524 -3.275 0.238", "C -1.234 -4.548 0.653", "O -0.342 -2.988 -0.947", "O -3.096 -0.377 -0.008", "O -1.187 -0.549 -1.987", "O -1.161 0.456 1.709", "H -2.298 2.324 -0.790", "H -0.805 3.700 0.562", "H -0.860 3.966 -1.848", "H 3.582 2.302 2.087", "H 1.254 2.669 2.681", "H 2.378 4.201 1.170", "H 3.539 2.424 -2.591", "H 2.688 0.179 -2.950", "H 4.483 0.558 -1.354", "H -0.003 -0.520 1.168", "H -2.302 -4.429 0.409", "H -1.127 -4.758 1.724", "H -0.835 -5.382 0.056", "H -2.481 -0.460 -0.779", "H -3.371 -1.285 0.191", "H -0.625 0.203 -1.729", "H -0.736 -1.342 -1.622", "H -1.942 0.171 1.166", "H -1.396 0.254 2.627"]}, "run_times": ["search by a learned potential (OrbMol-v2) plus a model of solvation, 2 runs (33 atoms): 506 to 875 s each on 32 vCPUs (AMD EPYC).", "convergence of saddles, with the descents to their ends, by B3LYP-D4 in C-PCM water, in PySCF, 4 runs (33 atoms): 1,085 to 1,555 s each on 16 vCPUs (AMD EPYC).", "relaxation of the lowest candidates by B3LYP-D4 in C-PCM water, in PySCF, 3 runs (33 atoms): 585 to 1,334 s each on 16 vCPUs (AMD EPYC).", "vibrations by B3LYP-D4 in C-PCM water, in PySCF, 6 runs (33 atoms): 873 to 1,167 s each on 32 vCPUs (AMD EPYC, Intel Xeon).", "def2-TZVPD single points in PySCF, in four functionals in SMD water, and in ωB97M-V also in C-PCM and a vacuum, 7 runs (33 atoms): 922 to 1,306 s each on 8 vCPUs (AMD EPYC).", "search by a learned potential (OrbMol-v2) plus a model of solvation, 4 runs (15 to 18 atoms): 137 to 634 s each on 16 vCPUs (AMD EPYC).", "relaxation of the lowest candidates by B3LYP-D4 in C-PCM water, in PySCF, 5 runs (8 to 18 atoms): 30 to 246 s each on 4 vCPUs (AMD EPYC).", "vibrations by B3LYP-D4 in C-PCM water, in PySCF, 3 runs (15 to 18 atoms): 168 to 214 s each on 16 vCPUs (AMD EPYC, Intel Xeon).", "search by a learned potential (OrbMol-v2) plus a model of solvation, 2 runs (8 to 9 atoms): 22 to 279 s each on 4 vCPUs (AMD EPYC).", "vibrations by B3LYP-D4 in C-PCM water, in PySCF, 2 runs (8 to 9 atoms): 50 to 58 s each on 4 vCPUs (AMD EPYC).", "def2-TZVPD single points in PySCF, in four functionals in SMD water, and in ωB97M-V also in C-PCM and a vacuum, 5 runs (8 to 18 atoms): 44 to 325 s each on 4 vCPUs (AMD EPYC)."]}